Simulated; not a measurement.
{"title": "A matched pair for the selective deposition of HfO₂: HfCl₄, with APTES as the inhibitor, on W(110) and on SiO₂", "precursor": "HfCl₄ [hafnium tetrachloride]", "inhibitor": "APTES [(3-aminopropyl)triethoxysilane]", "series": ["Selective deposition: HfCl₄ [hafnium tetrachloride], after each inhibitor, on two surfaces. The first is bare W(110), and the second is amorphous SiO₂ with 4.1 OH per nm²"], "method": "Plane-wave PAW DFT, on periodic slabs. Learned potentials quenched any glass and proposed the poses and paths, and r²SCAN+rVV10 refined the lowest, so it gives the structures, bond lengths and charges. The other functionals' energies are single points on those structures, with hybrids only where the slab has a gap. A lower pose or path may exist, and only a few sorts of first reaction were searched. On a layer those were up to three sorts at what is left of the surface, and one attack on the inhibitor.", "known_errors": "Such calculations failed our test of whether they predict a measured selectivity. A kinetic rule, which we fixed beforehand, turned their energies into a call of growth on one surface, on the other, or with no selectivity. It was right for 22 of 50 published cases (44%), where always saying “no selectivity” is right for 25. Of the 25 selective cases it got 6 and had 3 backwards, and it called 9 of the other 25 selective. Where all the functionals agreed it was right for 19 of 38. On 24 further cases it got 11, as does that same guess. This tests the slabs, the energies and that rule together, and says nothing of any one energy's accuracy. The simpler comparisons of rates that are given here weren't tested themselves, and neither they nor the methods' agreement should be read as a forecast of whether or where a film grows. Each surface is one small, ideal patch, which is taken to stay as it is. A rate is that of the most reactive site that was found, however scarce, so a face with few such sites can seem as reactive as one with many. Steps, grain boundaries, dirt, later reactions, the precursor's decomposition in the gas and the growth of nuclei are left out, so a ratio of first steps' rates isn't a film's selectivity. This method's transition states missed our check against measurements: r²SCAN+rVV10 put 18 of 19, mostly of small molecules on silicon and metals, lower against the gas than experiments do, and was off by 0.38 eV on average (76% of their mean size, or 3.7 decades in a rate at 250 °C), and rev-vdW-DF2 by 0.30 eV (59%). A second check judged r²SCAN+rVV10's mean errors by pass marks that we fixed beforehand. Its measurements are mostly of small molecules, and its desorptions mostly of weakly bound ones, near 200 K. The 55 free-energy barriers to desorption from metals were 22% off, mostly too high, which passes, but is no better than guessing one value for all (rev-vdW-DF2 was 30% off, mostly too low, and misses). Without Au and Ag r²SCAN+rVV10's error is 32%, which would miss. The 31 on bare oxides and graphite were 18% off, which passes (rev-vdW-DF2 was 29% off, and misses). The 20 prefactors of desorption were 1.5 decades off, mostly too high, which only just passes, but is no better than guessing one value for all. The 16 free-energy barriers to a first reaction on metals were 26% off, mostly too low, which misses (rev-vdW-DF2 was 26% off, mostly too low, and misses). The 14 free-energy barriers to a layer's decomposition on metals were 51% off, mostly too high, which misses, and is no better than guessing one value for all (rev-vdW-DF2 was 50% off, and misses). The worst was four times too high, in a perfect layer that left its fragments no free site, and 3 more layers gave no value. The 10 chances that a precursor reacts at a collision were 4.2 decades off, too high in 8, which misses, and is no better than guessing one value for all (rev-vdW-DF2 was 4.0 decades off, too high in 8, and misses). About half of those references are our estimates from the dose that saturates a face, whereas the calculation is for its best site. The 12 chances that H₂ or CH₄ reacts at a collision with a metal were 1.6 decades off, too high in 12, which passes (rev-vdW-DF2 was 1.0 decades off, too high in 10, and passes). The 43 full layers' densities were 27% off, which misses. On metals the outcome was right for 42 of 43 molecules that react on heating, and 18 of 27 that leave whole, which misses. Another 5 of its slowest cases hadn't ended. No rate was checked for a precursor of Mo, Ru or Hf, on a native oxide, or for any precursor on a layer. The SiO₂ slab isn't in its lowest form. The values here count from the slab as it was prepared, unless they say otherwise.", "definitions": "Energies are electronic ones, in eV, with no zero-point term. A binding energy, a top and a reaction energy count from the surface and the molecule apart, and are negative where they lie lower. A reaction's top is its highest saddle, or what stands in for one, and its products may lie higher still. Its barrier is that top above the whole molecule's bound state, as it's given. No barrier was searched between that state and the gas or a path's start, so the desorption barrier is taken as the binding's size. A reaction's values are those of the site where its path was followed, and its product may lie lower at another. A table of the fastest reaction's rates takes each method's own fastest at each temperature. But on a layer each reaction's way in from the gas was followed too, and gives the top where it's the harder step. A layer's loss counts from the intact layer, with any co-reactant apart. It's that of one of the better-held molecules, so a weaker one may go sooner, and the last ones later. A method that has no value for it is given r²SCAN+rVV10's in the fates. Those and the uptakes are a freshly dosed layer's, before any co-reactant. A star marks what is bound to the surface, and ·H a molecule or ligand that has taken up a hydrogen.", "rates": {"about": "Rates are by transition-state theory, from each named method's energies on r²SCAN+rVV10's structures, with a value for each temperature. The spread is the range of the methods' logarithms. rev-vdW-DF2 and optB88-vdW are close kin, so their agreement shows little. Gases are ideal, with their translation, rigid rotation, symmetry number and spin. Calculated vibrations are r²SCAN+rVV10's harmonic ones, of the whole molecule and of the surface's light atoms that it engages. A small imaginary one counts as real, and any under 50 cm⁻¹ is raised to that. Vibrations from the clean face are r²SCAN+rVV10's harmonic ones for the same sort of state without the inhibitor, so they leave out any entropy that crowding takes. Estimated vibrations come from a rule of ours, which turns a gas's rigid motions into soft vibrations and is fitted to calculated ones, so their prefactors are only typical ones. On 919 calculated states, most of them outside that fit, it misses the free energy's thermal part by 12% on average (about 13-fold in a rate at 280 °C), and by far more with bulky ligands, so it's shifted to match a like calculated state where there is one. Every site is taken to cover 0.2 nm², to match the calculated one, to ignore its neighbours and to trap each molecule that strikes it while it's empty. Desorption follows from that by detailed balance. “At once” marks a constant over kT/h, about 10¹³ s⁻¹, where this theory fails and no spread is given. A reaction's rate is how fast an unreacted site is converted for good, if that were its only reaction. A product can fall back until its by-product leaves, or until a further step uses it up, which is assumed to take a second. Only the time that a site spends unreacted is counted, so a rate can exceed that step's. A reaction with no barrier, whose product lies below the bound molecule, is taken straight from the gas, with no wait as that molecule, so its rate is an upper limit. A layer's group that leaves as a molecule counts as lost only once it's in the gas. An H atom that splits off an arriving molecule on a metal is assumed not to return. The rate includes the wait for a molecule, so it can't exceed the collisions, and methods that all reach that limit may still differ on the barrier. Tunnelling, other conformers and a weakly bound molecule's free gliding are left out, so the spread isn't the whole error. These are single steps on an ideal face, and not rates of growth.", "celsius": [150, 250, 350], "pressures_Pa": {"precursor": 10, "inhibitor": 100}}, "surfaces": {"W(110)": {"is": "bare W(110)", "work_function_eV": {"r²SCAN+rVV10": 4.99}}, "SiO₂": {"is": "amorphous SiO₂ with 4.1 OH per nm²", "note": "This is one patch of 1.5 nm² of one glass, whose sites differ from each other and from other patches'. It has strained small rings, and hollows about 5 Å deep.", "slab's_band_edges_from_the_vacuum_eV": {"r²SCAN+rVV10": {"highest_filled": -8.15, "lowest_empty": -1.93}, "HSE06-D3(BJ)": {"highest_filled": -9.09, "lowest_empty": -1.75}}}}, "precursor_on_the_clean_surfaces": {"W(110)": {"cell": "1.13 nm², 64 atoms before the gas, 3×3 k-points and 510 eV", "whole_molecule": {"held_by": "4 bonds between its Hf and the face's W and 3 bonds between its Cl and the face's W", "shortest_distances_Å": {"its Hf to the face's W": 2.76, "its Cl to the face's W": 2.51}, "its_most_stretched_bond": "Hf–Cl, by 10%", "bader_charge_of_the_bound_molecule_e": -0.65, "binding_energy_eV": {"r²SCAN+rVV10": -3.09, "rev-vdW-DF2": -2.74, "optB88-vdW": -2.7, "spread": "0.39 eV (13%)"}, "vibrations": "calculated", "desorption": {"log10_prefactor_per_second_at_250_C": 17.4, "log10_rate_constant_per_second": {"r²SCAN+rVV10": [-18.1, -11.3, -6.7], "rev-vdW-DF2": [-14.0, -8.0, -3.9], "optB88-vdW": [-13.5, -7.6, -3.6], "spread": [4.6, 3.7, 3.1]}}}, "fastest_reaction_by_r²SCAN+rVV10_at_250_C": {"equation": "HfCl₄ → HfCl₃* + Cl*", "doubts": ["Some of these results are doubtful; see the notes after them."], "sort": "scission of its Hf–Cl bond", "lengths_at_its_top_Å": {"Hf–Cl, parting": 3.27}, "bader_charge_of_the_gas's_atoms_at_its_end_e": -1.16, "reaction_energy_eV": {"rev-vdW-DF2": -2.66, "optB88-vdW": -2.48}, "vibrations": "calculated", "log10_prefactor_per_second_at_250_C": 12.2, "notes_on_the_results": {"doubts": ["By r²SCAN+rVV10 at 250 °C its product mostly falls back, so its rate rests on the assumed further step, and would be higher if that is quicker, as when its parts move apart on the metal or one of them desorbs."]}}}, "SiO₂": {"cell": "1.45 nm², 101 atoms before the gas, 1×1 k-points and 540 eV", "whole_molecule": {"held_by": "2 bonds between its Hf and the face's O and 2 hydrogen bonds between its Cl and the face's H", "shortest_distances_Å": {"its Hf to the face's O": 2.32, "its Cl to the face's H": 2.36}, "its_most_stretched_bond": "Hf–Cl, by 6%", "bader_charge_of_the_bound_molecule_e": -0.04, "binding_energy_eV": {"r²SCAN+rVV10": -1.32, "rev-vdW-DF2": -1.03, "optB88-vdW": -1.28, "HSE06-D3(BJ)": -1.36, "ωB97M-V": -1.44, "spread": "0.41 eV (31%)"}, "vibrations": "calculated", "desorption": {"log10_prefactor_per_second_at_250_C": 17.4, "log10_rate_constant_per_second": {"r²SCAN+rVV10": [3.0, 5.7, 7.6], "rev-vdW-DF2": [6.4, 8.5, 9.9], "optB88-vdW": [3.5, 6.2, 8.0], "HSE06-D3(BJ)": [2.5, 5.4, 7.3], "ωB97M-V": [1.6, 4.6, 6.7], "spread": [4.8, 3.9, 3.2]}}}, "fastest_reaction_by_r²SCAN+rVV10_at_250_C": {"equation": "O–H* + HfCl₄ → O–HfCl₃* + HCl", "sort": "exchange of its Cl with the face's O–H", "lengths_at_its_top_Å": {"O–H, parting": 1.39, "H–Cl, forming": 1.43, "Hf–O, forming": 2.1}, "reaction_energy_with_the_by_product_in_the_gas_eV": {"r²SCAN+rVV10": -0.56, "rev-vdW-DF2": -0.43, "optB88-vdW": -0.59, "HSE06-D3(BJ)": -0.66, "ωB97M-V": -0.67, "spread": "0.24 eV (43%)"}, "desorption_barrier_of_the_by_product_eV": {"r²SCAN+rVV10": 0.5, "rev-vdW-DF2": 0.4, "optB88-vdW": 0.49, "HSE06-D3(BJ)": 0.43, "ωB97M-V": 0.49, "spread": "0.10 eV (20%)"}, "vibrations": "calculated", "log10_prefactor_per_second_at_250_C": 12.5}}}, "inhibitor_on_the_clean_surfaces": {"W(110)": {"cell": "1.13 nm², 64 atoms before the gas, 3×3 k-points and 540 eV", "doubts": ["Some of these results are doubtful; see the notes after them."], "whole_molecule": {"held_by": "1 bond between its N and the face's W and 2 bonds between its O and the face's W", "shortest_distances_Å": {"its N to the face's W": 2.3, "its O to the face's W": 2.31}, "bader_charge_of_the_bound_molecule_e": -0.19, "binding_energy_eV": {"r²SCAN+rVV10": -2.89, "rev-vdW-DF2": -2.46, "optB88-vdW": -2.54, "spread": "0.43 eV (15%)"}, "vibrations": "calculated", "desorption": {"log10_prefactor_per_second_at_250_C": 21.2, "log10_rate_constant_per_second": {"r²SCAN+rVV10": [-12.9, -6.3, -1.9], "rev-vdW-DF2": [-7.8, -2.2, 1.5], "optB88-vdW": [-8.7, -3.0, 0.9], "spread": [5.1, 4.1, 3.4]}}}, "fastest_reaction_by_r²SCAN+rVV10_at_250_C": {"equation": "APTES → Si(OEt)₂(C₃H₈N)* + OEt*", "doubts": ["Some of these results are doubtful; see the notes after them."], "sort": "scission of its Si–OEt bond", "lengths_at_its_top_Å": {"Si–O, parting": 2.18}, "bader_charge_of_the_gas's_atoms_at_its_end_e": -1.11, "reaction_energy_eV": {"r²SCAN+rVV10": -4.1, "rev-vdW-DF2": -3.61, "optB88-vdW": -3.63, "spread": "0.49 eV (12%)"}, "vibrations": "calculated", "notes_on_the_results": {"doubts": ["Its reaction energy is that of a lower form of the product, to which no way was calculated."]}}, "other_reactions": [{"equation": "APTES → C₉H₂₂NO₃Si* + H*, by C–H scission", "doubts": ["Some of these results are doubtful; see the notes after them."], "r²SCAN+rVV10": {"reaction_energy_eV": -3.54}, "notes_on_the_results": {"doubts": ["Its reaction energy is that of a lower form of the product, to which no way was calculated."]}}], "notes_on_the_results": {"doubts": ["One of its paths starts from a minimum at about -3.2 eV in r²SCAN+rVV10, which lies below the bound molecule but wasn't counted as whole. A molecule that settles there is held more firmly, and may face higher barriers, than is given."]}}, "SiO₂": {"cell": "1.45 nm², 101 atoms before the gas, 1×1 k-points and 540 eV", "whole_molecule": {"held_by": "2 hydrogen bonds between its O and the face's H", "shortest_distances_Å": {"its O to the face's H": 1.65}, "its_most_stretched_bond": "Si–O, by 6%", "bader_charge_of_the_bound_molecule_e": 0.1, "binding_energy_eV": {"r²SCAN+rVV10": -1.75, "rev-vdW-DF2": -1.67, "optB88-vdW": -2.03, "HSE06-D3(BJ)": -1.82, "ωB97M-V": -1.76, "spread": "0.36 eV (21%)"}, "vibrations": "calculated", "desorption": {"log10_prefactor_per_second_at_250_C": 21.6, "log10_rate_constant_per_second": {"r²SCAN+rVV10": [1.9, 5.7, 8.2], "rev-vdW-DF2": [2.9, 6.5, 8.9], "optB88-vdW": [-1.4, 3.0, 6.0], "HSE06-D3(BJ)": [1.1, 5.1, 7.7], "ωB97M-V": [1.7, 5.6, 8.1], "spread": [4.3, 3.5, 2.9]}}}, "fastest_reaction_by_r²SCAN+rVV10_at_250_C": {"equation": "APTES → SiC₉H₂₃NO₃(H)*, with what it took from the face in brackets", "doubts": ["Some of these results are doubtful; see the notes after them."], "sort": "a reaction in which the face's O–H bond parts", "bader_charge_of_the_gas's_atoms_at_its_end_e": 0.31, "reaction_energy_eV": {"r²SCAN+rVV10": -1.96, "rev-vdW-DF2": -1.92, "optB88-vdW": -2.27, "HSE06-D3(BJ)": -2.03, "ωB97M-V": -1.87, "spread": "0.40 eV (20%)"}, "vibrations": "calculated", "notes_on_the_results": {"doubts": ["No barrier was found on the path to its product. By r²SCAN+rVV10 at 250 °C its product mostly falls back, so its rate rests on the assumed further step, and would be higher if that is quicker."]}}, "other_reactions": [{"equation": "O–H* + APTES → O–Si(OEt)₂(C₃H₈N)* + EtOH", "doubts": ["Some of these results are doubtful; see the notes after them."], "r²SCAN+rVV10": {"reaction_energy_with_the_by_product_in_the_gas_eV": -1.0}, "notes_on_the_results": {"doubts": ["Another proposed path, which might be lower, came to nothing in DFT."]}}, {"equation": "APTES → C₉H₂₂NO₃Si* + H*, by N–H scission, opening one of the face's Si–O bonds", "r²SCAN+rVV10": {"reaction_energy_eV": -1.4}, "notes_on_the_results": {"doubts": ["At 250 °C its product mostly falls back.", "A path with a saddle 0.19 eV lower was passed over, for its poorer product or its other stages."]}}, {"equation": "OH* + APTES → C₉H₂₂NO₃Si* + H₂O", "doubts": ["Some of these results are doubtful; see the notes after them."], "r²SCAN+rVV10": {"reaction_energy_with_the_by_product_in_the_gas_eV": -0.18}, "notes_on_the_results": {"doubts": ["Another proposed path, which might be lower, came to nothing in DFT."]}}]}}, "inhibitor_layers": {"W(110)": {"form": "a layer of SiC₇H₁₈NO₂ and C₂H₅O from APTES, held by Si–W, O–W and N–W bonds (APTES → SiC₇H₁₈NO₂* + C₂H₅O*)", "molecules_in_the_cell": 2, "molecules_per_nm2": 1.3, "height_Å": 5.8, "bonds_to_the_face_of_its_largest_fragment": {"N–W": {"for_each_molecule": 1.0, "mean_Å": 2.3}, "Si–W": {"for_each_molecule": 1.5, "mean_Å": 2.6}, "O–W": {"for_each_molecule": 1.5, "mean_Å": 2.32}, "C–W": {"for_each_molecule": 0.5, "mean_Å": 2.62}}, "share_of_the_face_hidden_from_above": 0.91, "widest_opening_from_above_Å": 1.2, "widest_opening_with_one_missing_Å": 5.9, "energy_of_adding_the_first_eV": {"r²SCAN+rVV10": -4.26, "rev-vdW-DF2": -3.84, "optB88-vdW": -3.89, "spread": "0.42 eV (10%)"}, "loss_by_heat": {"equation": "C₇H₁₈NO₂Si* → C₃H₈N* + C₄H₁₀O₂Si*", "doubts": ["Some of these results are doubtful; see the notes after them."], "vibrations": "calculated and estimated", "log10_rate_of_crossing_its_top_per_molecule_per_second": {"r²SCAN+rVV10": [1.2, 3.5, 5.0], "rev-vdW-DF2": [1.8, 4.0, 5.5], "optB88-vdW": [1.0, 3.3, 4.9], "spread": [0.8, 0.7, 0.6]}, "notes_on_the_results": {"doubts": ["By r²SCAN+rVV10 at 250 °C its product mostly falls back, so its rate of crossing is an upper limit on its decomposing by this path.", "In C₇H₁₈NO₂Si* → C₃H₈N* + C₄H₁₀O₂Si* nothing was followed to the gas. Its products lie where the path ended, which may be far above their lowest places. So the molecule may decompose nearly as fast as it crosses that top.", "Its molecules also rest on the face by a fully bonded N, O or S. Scissions at that atom weren't searched, so the layer may go far sooner than this."]}}}, "SiO₂": {"form": "a layer of SiC₇H₁₈NO₂ from APTES, held by Si–O bonds, in place of some of the face's H (APTES + H* → SiC₇H₁₈NO₂* + C₂H₆O)", "molecules_in_the_cell": 2, "molecules_per_nm2": 1.4, "height_Å": 4.1, "bonds_to_the_face": {"Si–O": {"for_each_molecule": 1.0, "mean_Å": 1.64}}, "hydrogen_bonds": {"the face's O–H to its N": {"for_each_molecule": 1.0, "mean_Å": 1.63}, "its N–H to the face's O": {"for_each_molecule": 0.5, "mean_Å": 2.28}}, "share_of_the_face_hidden_from_above": 0.75, "widest_opening_from_above_Å": 3.0, "widest_opening_with_one_missing_Å": 7.3, "face's_protons_left_in_the_cell": {"O–H": 4}, "energy_of_adding_the_first_eV": {"r²SCAN+rVV10": -1.39, "rev-vdW-DF2": -1.34, "optB88-vdW": -1.57, "HSE06-D3(BJ)": -1.52, "ωB97M-V": -1.33, "spread": "0.24 eV (17%)"}, "loss_by_heat": {"equation": "C₇H₁₈NO₂Si* + H* → C₃H₉N + C₄H₁₀O₂Si*", "doubts": ["Some of these results are doubtful; see the notes after them."], "reaction_energy_with_the_by_product_in_the_gas_eV": {"r²SCAN+rVV10": 1.24, "rev-vdW-DF2": 1.15, "optB88-vdW": 1.38, "HSE06-D3(BJ)": 1.16, "ωB97M-V": 1.26, "spread": "0.23 eV (19%)"}, "vibrations": "calculated", "log10_rate_per_molecule_per_second": {"r²SCAN+rVV10": [-15.1, -9.5, -5.7], "rev-vdW-DF2": [-14.2, -8.8, -5.2], "optB88-vdW": [-15.2, -9.6, -5.8], "HSE06-D3(BJ)": [-15.6, -9.9, -6.1], "ωB97M-V": [-17.1, -11.2, -7.1], "spread": [2.9, 2.4, 1.9]}, "notes_on_the_results": {"doubts": ["A stretch of its way has no located saddle, and a higher one may lie there.", "One of its bonds parts where no saddle was located, so its saddle is that of another stage."]}}}}, "precursor_on_a_full_layer": {"W(110)": {"note": "These take the layer as given, though r²SCAN+rVV10 doesn't show it to stay at 150 or 250 or 350 °C.", "cell": "1.48 nm², with 158 atoms in the slab and its layer, 2×2 k-points and a cutoff of 540 eV", "whole_molecule": {"held_by": "no bond or hydrogen bond, going by distances", "shortest_distances_Å": {"its Hf to an inhibitor's H": 3.09}, "height_of_its_Hf_above_the_undisturbed_layer's_highest_heavy_atom_Å": 1.4, "bader_charge_of_the_bound_molecule_e": -0.15, "binding_energy_eV": {"r²SCAN+rVV10": -0.5, "rev-vdW-DF2": -0.45, "optB88-vdW": -0.64, "spread": "0.19 eV (38%)"}, "vibrations": "estimated", "desorption": {"log10_prefactor_per_second_at_250_C": 16.5, "log10_rate_constant_per_second": {"r²SCAN+rVV10": [11.9, 12.8, "at once"], "rev-vdW-DF2": [12.4, "at once", "at once"], "optB88-vdW": [10.2, 11.4, 12.2], "spread": [2.2, null, null]}}}, "other_reactions": [{"equation": "[C₂H₅O]* + HfCl₄ → Cl* + [C₂H₅O]HfCl₃, where the inhibitor's group is in square brackets", "doubts": ["Some of these results are doubtful; see the notes after them."], "r²SCAN+rVV10": {"reaction_energy_with_the_by_product_in_the_gas_eV": -0.55}, "notes_on_the_results": {"doubts": ["The surface without what leaves was built afresh from the undisturbed layer, which gave a lower form than the search's own. No path to that form was searched.", "In DFT its products didn't keep the equation's bonds while they lay together on the surface, so only their energy apart is given.", "The search met a form of the layer that lies 0.22 eV below the one that it was given, and its energies count from that."]}}], "notes_on_the_results": {"doubts": ["The search met a form of the layer that lies 0.22 eV below the one that it was given, and its energies count from that."]}}, "SiO₂": {"cell": "1.45 nm², with 157 atoms in the slab and its layer, 1×1 k-points and a cutoff of 540 eV", "whole_molecule": {"held_by": "bonding of its Hf to an inhibitor's O", "shortest_distances_Å": {"its Hf to an inhibitor's O": 2.29}, "height_of_its_Hf_above_the_undisturbed_layer's_highest_heavy_atom_Å": 0.1, "bader_charge_of_the_bound_molecule_e": -0.11, "binding_energy_eV": {"r²SCAN+rVV10": -0.88, "rev-vdW-DF2": -0.64, "optB88-vdW": -0.88, "HSE06-D3(BJ)": -0.88, "ωB97M-V": -1.01, "spread": "0.37 eV (42%)"}, "vibrations": "estimated", "desorption": {"log10_prefactor_per_second_at_250_C": 18.0, "log10_rate_constant_per_second": {"r²SCAN+rVV10": [7.5, 9.5, 10.8], "rev-vdW-DF2": [10.3, 11.8, 12.8], "optB88-vdW": [7.5, 9.5, 10.8], "HSE06-D3(BJ)": [7.5, 9.5, 10.8], "ωB97M-V": [5.8, 8.2, 9.7], "spread": [4.5, 3.6, 3.1]}}}}}, "precursor_on_a_layer_with_one_molecule_missing": {"W(110)": {"note": "These take the layer as given, though r²SCAN+rVV10 doesn't show it to stay at 150 or 250 or 350 °C.", "cell": "1.48 nm², with 121 atoms in the slab and its layer, 2×2 k-points and a cutoff of 540 eV", "not_searched": ["No further reaction was searched, since in the learned potential the precursor reacts freely with the face itself."], "whole_molecule": {"held_by": "bonding of its Hf to the face's W and bonding of its Cl to the face's W", "shortest_distances_Å": {"its Cl to the face's W": 2.52, "its Hf to the face's W": 2.8}, "height_of_its_Hf_above_the_undisturbed_layer's_highest_heavy_atom_Å": -2.2, "bader_charge_of_the_bound_molecule_e": -0.8, "binding_energy_eV": {"r²SCAN+rVV10": -3.29, "rev-vdW-DF2": -2.94, "optB88-vdW": -2.98, "spread": "0.35 eV (11%)"}, "vibrations": "estimated", "desorption": {"log10_prefactor_per_second_at_250_C": 18.3, "log10_rate_constant_per_second": {"r²SCAN+rVV10": [-20.1, -12.8, -7.8], "rev-vdW-DF2": [-16.0, -9.4, -5.0], "optB88-vdW": [-16.5, -9.9, -5.3], "spread": [4.1, 3.4, 2.8]}}}, "fastest_reaction_by_r²SCAN+rVV10_at_250_C": {"equation": "HfCl₄ → HfCl₃* + Cl*", "doubts": ["Some of these results are doubtful; see the notes after them."], "sort": "scission of its Hf–Cl bond", "lengths_at_its_top_Å": {"Hf–Cl, parting": 3.12}, "reaction_energy_eV": {"r²SCAN+rVV10": -3.21, "rev-vdW-DF2": -2.82, "optB88-vdW": -2.82, "spread": "0.39 eV (12%)"}, "vibrations": "from the clean face and estimated", "log10_prefactor_per_second_at_250_C": 13.1, "notes_on_the_results": {"doubts": ["By r²SCAN+rVV10 at 250 °C its product mostly falls back, so its rate rests on the assumed further step, and would be higher if that is quicker, as when its parts move apart on the metal or one of them desorbs."]}}, "other_reactions": [{"equation": "HfCl₄ → its products* (Hf–Cl parted)", "doubts": ["Some of these results are doubtful; see the notes after them."], "r²SCAN+rVV10": {"reaction_energy_eV": -2.82}, "notes_on_the_results": {"doubts": ["No barrier was found.", "At 250 °C its product mostly falls back.", "That nothing hinders its way from the gas is the learned potential's finding alone."]}}]}, "SiO₂": {"cell": "1.45 nm², with 129 atoms in the slab and its layer, 1×1 k-points and a cutoff of 540 eV", "whole_molecule": {"held_by": "bonding of its Hf to an inhibitor's N, bonding of its Hf to the face's O and hydrogen bonding of its Cl to the face's H", "shortest_distances_Å": {"its Cl to the face's H": 2.13, "its Hf to the face's O": 2.31, "its Hf to an inhibitor's N": 2.36}, "height_of_its_Hf_above_the_undisturbed_layer's_highest_heavy_atom_Å": -1.7, "bader_charge_of_the_bound_molecule_e": -0.09, "binding_energy_eV": {"r²SCAN+rVV10": -1.82, "rev-vdW-DF2": -1.48, "optB88-vdW": -1.74, "HSE06-D3(BJ)": -1.83, "ωB97M-V": -1.95, "spread": "0.47 eV (26%)"}, "vibrations": "estimated", "desorption": {"log10_prefactor_per_second_at_250_C": 17.0, "log10_rate_constant_per_second": {"r²SCAN+rVV10": [-4.0, 0.0, 2.7], "rev-vdW-DF2": [0.1, 3.3, 5.5], "optB88-vdW": [-3.0, 0.8, 3.4], "HSE06-D3(BJ)": [-4.1, -0.1, 2.6], "ωB97M-V": [-5.5, -1.2, 1.7], "spread": [5.6, 4.5, 3.8]}}}, "fastest_reaction_by_r²SCAN+rVV10_at_250_C": {"equation": "O–H* + HfCl₄ → O–HfCl₃* + HCl", "sort": "exchange of its Cl with the face's O–H", "lengths_at_its_top_Å": {"O–H, parting": 1.61, "H–Cl, forming": 1.36, "Hf–O, forming": 2.06}, "reaction_energy_with_the_by_product_in_the_gas_eV": {"r²SCAN+rVV10": -0.89, "rev-vdW-DF2": -0.69, "optB88-vdW": -0.91, "HSE06-D3(BJ)": -0.97, "ωB97M-V": -1.05, "spread": "0.36 eV (40%)"}, "desorption_barrier_of_the_by_product_eV": {"r²SCAN+rVV10": 0.22, "rev-vdW-DF2": 0.12, "optB88-vdW": 0.16, "HSE06-D3(BJ)": 0.12, "ωB97M-V": 0.12, "spread": "0.10 eV (45%)"}, "vibrations": "calculated and from the clean face and estimated", "log10_prefactor_per_second_at_250_C": 13.1}, "other_reactions": [{"equation": "[C₇H₁₇NO₂Si]H* + HfCl₄ → [C₇H₁₇NO₂Si]HfCl₃* + HCl, where the inhibitor's group is in square brackets", "r²SCAN+rVV10": {"reaction_energy_with_the_by_product_in_the_gas_eV": 0.61}, "notes_on_the_results": {"doubts": ["It rises to its products, with no saddle."]}}]}}, "comparison": {"about": "These are calculated steps on ideal slabs, and no forecast of whether or where a film grows, even where the methods agree. A rule that we built on such steps called 22 of 50 published cases of selective deposition rightly (44%), where always saying “no selectivity” gets 25. What follows comes from the same states as the rates above. The precursor's uptake is how often an empty site gains it for at least a second. Where the bound molecule stays that long, every collision is assumed to count, less any that a calculated saddle before that state turns back. Otherwise it's the collisions times the chance of its likeliest reaction that leaves its central atom there. It has a range where a product can fall back or carry that atom off, or where the whole molecule, if it ignored its neighbours, would fill most sites but leaves within a second, as the further step that uses that state up takes a second or no time. Where r²SCAN+rVV10 has a by-product leave within that second, its calculated exit is the further step, and gives no range. By our own criterion the inhibitor stays where a lone molecule takes the layer's form within 100 s at 100 Pa, and then can't return to the gas within a second. A form that loses an H to a metal, or an acidic one to a bare metallic nitride's N or a metal's adsorbed O (whose hop to the metal is assumed), stays instead unless it's over 0.2 eV uphill in free energy, with that H adsorbed or gone as H₂ at 0.1 Pa, and always where we lack the H's energy. The layer is then taken to be complete, unless heat removes one of its molecules, or takes one over the top of a scission on a metal (other than a β hydrogen's), within a second, which may only thin it, and the precursor then has no rate. Nor has it where a form that wouldn't last crosses such a top, or loses one of two fragments other than H, sooner than it returns to the gas. Otherwise, where no form stays the surface is taken to be clean, though a few molecules may still break there, and where only another form does, whose layer wasn't calculated, the precursor has no rate. A layer is full by our own cut-off on what a further molecule gains, and a missing molecule's site is as it was before the inhibitor came. Further bonds, cross-links and reactions of a molecule's leftover ligands are left out, and only a few sorts of loss were searched. A form that has given off a by-product is assumed not to return, though on a hydroxylated oxide it might, by taking a neighbouring OH's proton.", "the_inhibitor's_fate": {"W(110)": {"note": "These leave out a possible way of decomposing, which wasn't searched.", "r²SCAN+rVV10": ["thins or decomposes", "thins or decomposes", "thins or decomposes"], "rev-vdW-DF2": ["thins or decomposes", "thins or decomposes", "thins or decomposes"], "optB88-vdW": ["thins or decomposes", "thins or decomposes", "thins or decomposes"]}, "SiO₂": {"r²SCAN+rVV10": ["stays", "stays", "stays"], "rev-vdW-DF2": ["stays", "stays", "stays"], "optB88-vdW": ["stays in another form", "stays", "stays"], "HSE06-D3(BJ)": ["stays in another form", "stays", "stays"], "ωB97M-V": ["reacts too slowly to stay", "stays", "stays"]}}, "log10_of_the_precursor's_uptake_on_W(110)_over_that_on_SiO₂": {"without the inhibitor": {"r²SCAN+rVV10": [0.0, 0.0, 0.0], "rev-vdW-DF2": [0.1, 0.4, 1.0], "optB88-vdW": [0.0, 0.0, 0.1], "spread": [0.1, 0.4, 1.0]}}, "at_250_C": {"the inhibitor": "By r²SCAN+rVV10, on W(110) the inhibitor thins or decomposes, and on SiO₂ it stays. On W(110) heat breaks up a better-held molecule of the layer in very roughly 10^-3 s (C₇H₁₈NO₂Si* → C₃H₈N* + C₄H₁₀O₂Si*, +0.7 eV), though its fragments may rejoin. What that leaves can differ from the calculated gap. On SiO₂ each of its molecules keeps a reactive group on its Si, whose further reactions are left out. On SiO₂ no rate is given for the layer's loss by H₂O.", "without the inhibitor": "By r²SCAN+rVV10, on W(110) the precursor binds by 3.1 eV and stays, and is assumed to be taken up at every collision, which is an upper limit, as any barrier on its way in is left out. On SiO₂ the precursor is taken up by reacting (O–H* + HfCl₄ → O–HfCl₃* + HCl), at about 10^4 s⁻¹. Its calculated uptake is within tenfold on the two by all 3 methods. It's over 1 s⁻¹ on both by all 3 methods."}}}